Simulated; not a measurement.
{"formula": "BiInAl2S6", "space_group": "C2/c", "property": "Bader charges", "method": {"name": "r²SCAN, with Bader's analysis of the density", "program": "our DFT code", "known_error": "In our tests on over 100 crystals, our DFT code's and VASP's mean charges of an element differed by 0.01 e in the median, and by about 0.3 e at most, in perchlorates, where our DFT code's match a calculation with all the electrons."}, "notes": ["Sites are numbered by element in the order of the structure's list, and are given only where an element's atoms differ by 0.05 e or more.", "A Bader charge is not an oxidation state: in a salt it's usually smaller, and in an alloy it also counts how the atoms share the space.", "Our own script averages the atoms' charges, and gives any maximum of the density on a bond between two like atoms of a non-metal or metalloid to those atoms.", "The values leave out spin–orbit coupling."], "caution": "The crystal's structure or ground state is in some doubt; see the notes after the results.", "values": {"mean_charges_e": {"Bi": 1.43, "In": 1.49, "Al": 2.35, "S": -1.27}, "charges_of_unlike_sites_e": {"S1": -1.21, "S2": -1.16, "S3": -1.45}, "mean_basin_volumes_Å3": {"Bi": 21.6, "In": 15.6, "Al": 5.4, "S": 30.5}}, "structure": {"cell": {"a": 12.234, "b": 11.726, "c": 6.556, "beta": 101.14}, "sites": [["Bi", "4e", 0, 0.1017, 0.25], ["In", "4e", 0, 0.7136, 0.25], ["Al", "8f", 0.1892, 0.4137, 0.2978], ["S", "8f", 0.1226, 0.1018, 0.6537], ["S", "8f", 0.1267, 0.2598, 0.1056], ["S", "8f", 0.1386, 0.4256, 0.6134]], "relaxed_in": "r²SCAN", "starting_structure": "a calculated one from the Alexandria database"}, "ground_state": {"method": "r²SCAN", "program": "our DFT code", "energy_above_hull_meV_per_atom": 35, "magnetic_order": "none"}, "notes_on_the_results": {"notes": ["The remaining notes are on the crystal's structure and ground state.", "Spin–orbit coupling narrows the gap in r²SCAN little, if at all. In our tests on such compounds of Pb, Bi or Po, that gap was typically 20 to 30% narrower than HSE06's, which may itself be too wide."]}, "run_times": {"this_property": ["Our DFT code, r²SCAN single point with Bader charges (20 atoms, 90 k-points): 13 s on 16 vCPUs (AMD EPYC)."]}}